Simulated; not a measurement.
{"fragment": "cyclo[CH2CH2CH2CH2CH2]", "formula": "C5H10", "face": "Mo(321)", "about": "Part of a network of reactions for the thermal atomic layer deposition of Mo on itself. The slab was cut from the crystal at rev-vdW-DF2's lattice (a = 3.149 Å), and is 8.2 Å thick, with its lowest 45% of atoms held. It has narrow (110) terraces, between close-packed steps. In rev-vdW-DF2's tests of this slab with Cl, CO and an adatom, a finer k-mesh than the energies' moved an energy of adsorption by up to 0.02 eV (0.9%), a wider cell (where the site was the same) by 0.010 eV (0.5%), and more held layers by 0.007 eV (0.4%), where the percentages are of those energies' mean size.", "method": "Plane-wave PAW DFT. rev-vdW-DF2 made the structures and vibrations, from starts that learned potentials proposed, and r²SCAN+rVV10, optB88-vdW and RPBE are single points on those structures. optB88-vdW is close kin to rev-vdW-DF2, so their agreement shows little, and RPBE has no dispersion, so it binds large fragments too weakly. A star marks what is adsorbed. Each fragment is alone in its cell on a clean face, where a film that grows is crowded and rough. Energies are electronic, with no zero-point energy unless they say so. The slab is Mo66, with its lowest 30 atoms held, in a cell of 1.11 nm² by 27.5 Å, with a dipole correction. Its k-mesh is 2×2 shifted for structures and 3×3 for energies, which are extrapolated from a Gaussian smearing of 0.2 eV. Each energy had a search for lower electronic states. rev-vdW-DF2's also tested for a magnet, and the other methods have spin only where it found one. Free molecules and solids were relaxed in rev-vdW-DF2 too, in cells and meshes of their own, and each method has one cutoff for them and the slab. Atoms count as bonded within 1.22 times the sum of their covalent radii plus 0.1 Å, and hollows of different stacking aren't told apart. Wavenumbers are with the slab held still, so by the reduced mass the stretch of a bond to one of its atoms is too low, by up to about half where that atom is much the lighter.", "search": "The learned potential PET-MAD relaxed 112 starts, which were made by docking it at random sites. It then tried 96 changes to the lowest. Another learned potential relaxed 144 more starts. DFT relaxed 5 of the proposed structures.", "known_errors": ["Against 9 binding energies of H, O and small molecules on Ru, Rh and Ir, derived from measurements, the mean absolute error was 0.33 eV (29% of the mean size) in rev-vdW-DF2, 0.49 (43%) in r²SCAN+rVV10, 0.33 (29%) in optB88-vdW and 0.29 (25%) in RPBE. In rev-vdW-DF2, all of them were too strong. RPBE's error is mostly that of NH₃ and two alkanes, which it binds too weakly or not at all. In rev-vdW-DF2, 7 differences between them of over 0.2 eV (0.61 on average) were 25% off, and 100% had the right sign. So rev-vdW-DF2 missed our pass mark (0.2 eV and 25%, with differences under 50% off and 85% right in sign). Trends between faces are barely tested. No measured case had a halogen, a precursor or a large ligand, or was on Mo or a compound.", "A random 75 early fragments were searched again, about three times as hard and from another seed. In rev-vdW-DF2 that found a state over 0.1 eV lower (3% of a mean formation energy) in 6 of them, by at most 0.8 eV. The larger ones among them had had about 50 to 65 starts on PET-MAD, where later ones have 112."], "adsorption_energy_eV": {"reaction": "cyclo[CH2CH2CH2CH2CH2](g) → cyclo[CH2CH2CH2CH2CH2]*", "rev-vdW-DF2": -0.65, "r²SCAN+rVV10": -0.84, "optB88-vdW": -0.67, "RPBE": 0.19, "range": "1.03 eV, 175% of their mean size (0.19 eV without RPBE)", "signs": "differ, but only by RPBE's"}, "formation_energy_eV": {"reaction": "5 CH4(g) → cyclo[CH2CH2CH2CH2CH2]* + 5 H2(g)", "rev-vdW-DF2": 2.81, "r²SCAN+rVV10": 3.09, "optB88-vdW": 2.81, "RPBE": 4.3, "range": "1.49 eV, 46% of their mean size (0.28 eV without RPBE)", "signs": "agree"}, "desorption": {"about": "Whole, by detailed balance with an ideal gas, assuming that every collision sticks with no barrier, on 15 sites a nm². It may react sooner. The adsorbate's atoms vibrate harmonically on a rigid slab, with imaginary modes and those under 50 cm⁻¹ raised to that, which understates the entropy of what is loosely bound.", "°C": [200, 300, 400], "rev-vdW-DF2_zero_point_change_on_adsorbing_eV": -0.01, "free_energy_of_adsorption_at_10_Pa_eV": {"rev-vdW-DF2": [0.59, 0.84, 1.09], "r²SCAN+rVV10": [0.4, 0.65, 0.9], "optB88-vdW": [0.57, 0.83, 1.08]}, "log10_rate_constant_per_s": {"rev-vdW-DF2": [10.2, 11.3, 12.1], "r²SCAN+rVV10": [8.2, 9.7, 10.7], "optB88-vdW": [10.1, 11.2, 12.0], "range": [2.0, 1.6, 1.4]}, "unbound_at_this_structure_or_too_weakly_bound_for_a_rate_in": ["RPBE"]}, "in_rev-vdW-DF2": {"bonded": "C to 1 Mo (×2); H to 1 Mo", "bonds_to_the_slab_Å": {"C4–Mo(s)": [2.66], "H6–Mo(s)": [2.16], "C7–Mo(s)": [2.65]}, "own_bonds_Å": {"C1–C4": 1.55, "C4–C7": 1.54, "C7–C10": 1.55, "C1–C13": 1.53, "C10–C13": 1.53}, "bader_charge_e": -0.07, "bader_charges_e": {"C1": 0.05, "C4": -0.05, "C7": -0.05, "C10": 0.05, "C13": 0.04}, "work_function_eV": {"clean": 4.45, "with_it": 3.71}, "d_band_centre_of_the_bonded_atoms_when_clean_eV": -0.15, "largest_move_of_a_slab_atom_Å": 0.1, "wavenumbers_cm-1": "22 49 59 109 125 130 249 285 544 621 820 834 849 871 892 899 965 988 1015 1024 1120 1139 1148 1203 1213 1235 1257 1276 1297 1298 1435 1437 1445 1453 1474 2604 2627 2825 2835 2927 2944 2947 2999 3003 3007", "poses_and_their_eV_above_it_on_the_structures_mesh": [["C to 1 Mo (×2); H to 1 Mo", 0.0], ["C to 1 Mo; H to 1 Mo", 0.01], ["H to 1 Mo", 0.03], ["no bond to the slab", 0.04]], "structure_Å": "C1 0.00 0.00 3.71; H2 -0.38 -0.63 4.53; H3 1.06 -0.26 3.55; C4 -0.85 -0.23 2.44; H5 -1.25 -1.27 2.39; H6 -0.16 -0.02 1.56; C7 -1.96 0.84 2.46; H8 -1.82 1.55 1.59; H9 -2.98 0.41 2.43; C10 -1.73 1.67 3.74; H11 -2.03 2.72 3.61; H12 -2.33 1.25 4.57; C13 -0.24 1.48 4.02; H14 0.35 2.11 3.33; H15 0.05 1.76 5.05; Mo(s) -0.85 -1.41 0.05; Mo(s) -2.92 0.51 0.01"}, "run_times": ["a search for a fragment's poses with the learned potential PET-MAD (81 atoms): 680 s on 16 vCPUs (Intel Xeon).", "relaxations with a learned potential, and not DFT (81 atoms): 38 s on one shared H100.", "rev-vdW-DF2 relaxation of a slab, 6 runs (66 to 81 atoms): 29 to 717 s each on 16 vCPUs (AMD EPYC, Intel Xeon).", "rev-vdW-DF2 single point on a slab, with a search for lower electronic states, 4 runs (66 to 81 atoms): 27 to 1,037 s each on 16 vCPUs (AMD EPYC, Intel Xeon).", "r²SCAN+rVV10 single point on a slab, with a search for lower electronic states, 2 runs (66 to 81 atoms): 185 to 218 s each on 16 vCPUs (AMD EPYC).", "optB88-vdW single point on a slab, with a search for lower electronic states, 2 runs (66 to 81 atoms): 40 to 83 s each on 16 vCPUs (AMD EPYC).", "RPBE single point on a slab, with a search for lower electronic states, 2 runs (66 to 81 atoms): 35 to 59 s each on 16 vCPUs (AMD EPYC).", "rev-vdW-DF2 force constants of an adsorbate by finite differences in the DFT code, 3 runs (81 atoms): 788 to 1,790 s each on 16 vCPUs (Intel Xeon)."]}